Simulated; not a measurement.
{"fragment": "SiH2I2", "formula": "SiH2I2", "covered_by": "CH2CHCH2*, 6 in the cell, or 3.8 a nm²", "face": "PtSi(011)", "about": "Part of a network of reactions for the thermal atomic layer deposition of PtSi on itself. The slab was cut from the crystal at rev-vdW-DF2's lattice (a = 5.657, b = 3.626, c = 5.967 Å), and is 8.2 Å thick, with its lowest 50% of atoms held and Si outermost. In rev-vdW-DF2 it had the lowest surface energy of 37 endings of 9 low-index faces that aren't polar, each in its smallest cell, at chemical potentials midway between those of the film's equilibria with its two neighbouring solids. In rev-vdW-DF2's tests of this slab with Cl, CO and an adatom, a finer k-mesh than the energies' moved an energy of adsorption by up to 0.02 eV (1.4%), and more held layers by 0.11 eV (9.7%), where the percentages are of those energies' mean size.", "method": "Plane-wave PAW DFT in our DFT code. rev-vdW-DF2 made the structures and vibrations, from starts that learned potentials proposed, and r²SCAN+rVV10, optB88-vdW and RPBE are single points on those structures. optB88-vdW is close kin to rev-vdW-DF2, so their agreement shows little. RPBE has no dispersion, so it binds large fragments too weakly, to the slab and to each other. A star marks what is adsorbed. Energies are electronic, with no zero-point energy unless they say so. PET-MAD ran with D3 dispersion. The slab is Pt48Si48, with its lowest 48 atoms held, in a cell of 1.58 nm² by 27.5 Å, with a dipole correction. Its k-mesh is 2×2 shifted for structures and 2×2 shifted for energies, which are extrapolated from a Gaussian smearing of 0.2 eV. Each energy had a search for lower electronic states. rev-vdW-DF2's also tested for a magnet, and the other methods have spin only where it found one. In a bond or a structure the slab's atoms are marked (s) and the layer's (l), and z is from the slab's highest atom under the layer alone. Atoms count as bonded within 1.22 times the sum of their covalent radii plus 0.1 Å, and hollows of different stacking aren't told apart. Wavenumbers are with the slab held still, so by the reduced mass the stretch of a bond to one of its atoms is too low, by up to about half where that atom is much the lighter. The layer is held still too, so the stretch of a heavy atom's bond to one of its light atoms can be several times too low. The layer's copies are spectators, and whatever the equation names is added to them. Every structure has that same count, which stay whole on the slab but are arranged anew, and its energy is taken against the layer alone, as its own search arranged it, which needn't be the lowest way. What is added can squeeze the spectators into the rest of a small cell, which can cost more than on a wide face at this coverage. Only a metal atom that is added, bare or in a complex, may bond to spectators, and not if one of its ligands is their like. Any other bond to one counts as another species, and so as another step. Whether such a layer would form, or last at a process's temperature, isn't tested here.", "the_layer_alone_in_rev-vdW-DF2": {"copies_by_their_bonds": {"C to 1 Si": 4, "C to 1 Pt; C to 1 Si (×2)": 2}}, "known_errors": ["Against 9 binding energies of H, O and small molecules on Ru, Rh and Ir, derived from measurements, the mean absolute error was 0.33 eV (29% of the mean size) in rev-vdW-DF2, 0.49 (43%) in r²SCAN+rVV10, 0.33 (29%) in optB88-vdW and 0.29 (25%) in RPBE. In rev-vdW-DF2, all of them were too strong. RPBE's error is mostly that of NH₃ and two alkanes, which it binds too weakly or not at all. In rev-vdW-DF2, 7 differences between them of over 0.2 eV (0.61 on average) were 25% off, and 100% had the right sign. So rev-vdW-DF2 missed our pass mark (0.2 eV and 25%, with differences under 50% off and 85% right in sign). Trends between faces are barely tested. No measured case had a halogen, a precursor or a large ligand, or was on Mo or a compound.", "That check is of clean faces. Among spectators only two values were checked, water's binding among O on Ru and CO's barrier to burning among O on Rh (with 0.44 of a layer, against the measured 0.5), and the mean absolute error was 0.18 eV (20% of the mean size) in rev-vdW-DF2, 0.33 (37%) in r²SCAN+rVV10, 0.18 (21%) in optB88-vdW and 0.27 (30%) in RPBE. These are too few for a pass.", "A lower arrangement may exist. A fragment that is no step's reactant has seldom had such a start.", "Of 161 random states and tops on covered faces, a search twice as long from another seed found one lower by over 0.1 eV for 29 (18%), by 1.12 eV at most, and only a higher one for 25. It found one for 1 of the 2 that had none.", "In 14 random cases with no spin in the narrower cells, VASP's r²SCAN+rVV10 gave the saddles' heights over their two ends within 0.008 eV of this program's on average (1.0% of their mean size), and 0.04 eV at worst."], "search": "The learned potential PET-MAD relaxed 56 starts, and then 48 changes to the lowest. The starts brought the free molecule down onto the layer or into a hole in it, or took its poses from the clean face, so a lower form may lie behind a barrier. Another learned potential relaxed the lowest again. DFT relaxed 5 of the proposed structures.", "reaction": "SiH2I2(g) → SiH2I2*", "its_energy_eV": {"covered": {"rev-vdW-DF2": -0.52, "r²SCAN+rVV10": -0.58, "optB88-vdW": -0.7, "RPBE": 0.52, "range": "1.22 eV, 210% of their mean size (0.18 eV without RPBE)", "signs": "differ, but only by RPBE's"}, "clean": {"rev-vdW-DF2": -0.58, "r²SCAN+rVV10": -0.65, "optB88-vdW": -0.67, "RPBE": 0.29}}, "rise_from_the_clean_face_eV": {"rev-vdW-DF2": 0.06, "r²SCAN+rVV10": 0.07, "optB88-vdW": -0.03, "RPBE": 0.24, "range": "0.27 eV, of values near zero (0.10 eV without RPBE)", "signs": "too near zero to tell"}, "in_rev-vdW-DF2": {"bonded": "it lies clear of the slab", "bonded_on_the_clean_face": "I to 1 Si", "bonds_to_the_slab_Å": "none, and the nearest contact is 3.91 Å", "own_bonds_Å": {"I1–Si2": 2.46, "Si2–H3": 1.49, "Si2–H4": 1.49, "Si2–I5": 2.46}, "bader_charge_e": 0.02, "bader_charges_e": {"I1": -0.51, "Si2": 2.23, "H3": -0.62, "H4": -0.63, "I5": -0.46}, "work_function_eV": {"the_layer_alone": 4.15, "with_it": 4.11}, "wavenumbers_cm-1": "15 21 22 30 38 56 86 306 366 471 627 745 898 2160 2183", "to_the_nearest_spectators_Å": ["I5–H(l) 2.97", "I5–H(l) 3.07", "I5–H(l) 3.07"], "structure_Å": "I1 0.00 0.00 4.89; Si2 1.25 2.12 4.82; H3 2.23 2.12 5.94; H4 0.28 3.23 4.94; I5 2.44 2.35 2.68; H(l) 1.56 -0.36 1.84; H(l) 5.47 1.88 2.49; H(l) 1.35 5.19 2.34"}, "notes": ["SiH2I2* is bound differently on the clean face (I to 1 Si), so the two faces' values are of unlike states."], "run_times": ["a search for a fragment's layers with the learned potential PET-MAD (208 atoms): 12,442 s on 16 vCPUs (AMD EPYC).", "anneals by molecular dynamics, and relaxations with a learned potential, and not DFT (144 atoms): 141 s on one shared H100.", "relaxations with a learned potential, and not DFT, 2 runs (144 to 149 atoms): 2 s each on one shared H100.", "rev-vdW-DF2 relaxation of a slab in our DFT code, 9 runs (144 to 149 atoms): 436 to 776 s each on 16 vCPUs (AMD EPYC).", "rev-vdW-DF2 single point on a slab in our DFT code, with a search for lower electronic states, 3 runs (144 to 149 atoms): 88 to 590 s each on 16 vCPUs (AMD EPYC).", "a search for a fragment's poses with the learned potential PET-MAD (101 atoms): 768 s on 16 vCPUs (AMD EPYC).", "a search for a fragment's poses among spectators with the learned potential PET-MAD (149 atoms): 1,776 s on 16 vCPUs (AMD EPYC).", "r²SCAN+rVV10 single point on a slab in our DFT code, with a search for lower electronic states, 2 runs (144 to 149 atoms): 245 to 264 s each on 16 vCPUs (AMD EPYC).", "optB88-vdW single point on a slab in our DFT code, with a search for lower electronic states, 2 runs (144 to 149 atoms): 89 to 92 s each on 16 vCPUs (AMD EPYC).", "RPBE single point on a slab in our DFT code, with a search for lower electronic states, 2 runs (144 to 149 atoms): 64 to 87 s each on 16 vCPUs (AMD EPYC).", "rev-vdW-DF2 force constants of an adsorbate by finite differences in our DFT code (149 atoms): 1,202 s on 16 vCPUs (AMD EPYC)."]}